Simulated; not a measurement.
{"material": "Pt(111) on Sn-ended CaSnO₃(010) (orthorhombic perovskite structure)", "family": "metal films on oxides and halides", "design": {"metal": "Pt(111)", "substrate": "CaSnO3(010):Sn"}, "interface": "Pt(111) on Sn-ended CaSnO₃(010) (orthorhombic perovskite structure)", "metal_structure": "fcc", "model": "A clean film on a clean face, at 0 K. It is strained to a common cell with at least six of its atoms to a layer, and never to a smaller one or a multiple of that, even where the two lattices match, so it usually meets the face at many different sites. The work of adhesion is the work to part them, or twice the metal's surface energy if that is less. The contact angle follows from it by the Young–Dupré equation.", "method": "r²SCAN+rVV10 with PAW at 450 eV, in the DFT code. The learned potential PET-MAD searched for the face's reconstruction and the film's placing, and DFT relaxed the lowest that it found, with the ceramic's lower half held and the film's outer layers rigid. There is no dipole correction. Each material's crystal and surface energy, and an insulator's band edges, were calculated once beforehand, and aren't among this design's timed runs.", "check_against_measurements": {"summary": "The work of adhesion was compared with published wetting, mostly read at second hand (Harding 1970, Ogino 1973, Li 1992, Gladkikh 2015, and others). Nearly all is of liquid drops, whose works were divided by 0.78, the median ratio of the liquids' measured tensions to the calculated surface energies. On 46 pairs, changes were 0.73 J/m² off, against 0.84 for predicting none, but changes of substrate alone were no better than predicting none, and Fe, Co and Ni on silica came out about 1 J/m² too low. So the least change is supported only for a change of metal. A single contact angle, fitted to all pairs, does better, at 0.60. Pairs that reacted in the laboratory were left out, though some are allowed here, such as Ti on MgO. The angle was not scored, and the height and the barrier are unchecked. Three pairs that were found later, on Y₂O₃ and BaTiO₃, were missed by 0.4 to 0.6 J/m², and leave those figures nearly as they are. Only 16 of the listed crystals were compared, so the rest are unchecked, as are films of Sb, Bi and compounds.", "properties": {"work of adhesion": {"bar": "missed, with an error in a change of 0.73 J/m² where at most 0.45 was allowed, and 73% of signs right where 80% were needed", "least_change_taken_as_resolved": "0.8 J/m²"}}, "failed": {"a work of adhesion's change between two substrates": "an error in a change of 0.68 J/m², against a bar of 0.45 and 0.60 for predicting no change"}}, "warnings": ["This face's ending names its highest atoms, or an ionic crystal's highest cation, which needn't make up its whole outer plane."], "work_of_adhesion_J_per_m2": 1.93, "work_to_part_J_per_m2": 1.93, "work_to_part_before_sides_relax_J_per_m2": 2.54, "work_to_part_by_PET_MAD_J_per_m2": 1.4, "contact_angle_degrees": 95, "metal_surface_energy_J_per_m2": 2.1, "ceramic_surface_energy_mean_of_both_faces_J_per_m2": 1.57, "first_layer_above_highest_ceramic_atom_angstrom": 2.01, "first_layer_to_nearest_ceramic_atom": {"Pt–Ca": {"least_angstrom": 4.5, "mean_angstrom": 4.76}, "Pt–O": {"least_angstrom": 2.08, "mean_angstrom": 2.72}, "Pt–Sn": {"least_angstrom": 2.61, "mean_angstrom": 2.98}}, "in_the_top_angstrom_of_a_cell_of_the_bare_face": "4 O and 2 Sn", "area_angstrom2": 93.5, "film_principal_strains": [0.0435, -0.0407], "angle_as_laid_between_film_shortest_in_plane_bond_and_face_shortest_repeat_degrees": 0.0, "k_mesh": [5, 2, 1], "electron_barrier_with_HSE06_edges_eV": 1.93, "ceramic_HSE06_gap_on_its_mesh_eV": 4.28, "barrier_range_over_the_middle_atoms_eV": 0.26, "barrier_definition": "The bulk's HSE06 conduction edge, lined up on the electrostatic potential at the slab's middle atoms, less the slab's r²SCAN+rVV10 Fermi level. The range is the span of those atoms' line-ups. That span is between single sites of a thin, relaxed slab, and isn't the mean's error. In 173 test designs the innermost atoms alone moved the mean by at most about 0.25 eV.", "bulk_HSE06_and_r2SCAN_edges_seconds_on_16_CPUs": 194, "crystals": ["CaSnO₃ is indexed in Pnma, with a = 5.670 Å, b = 7.870 Å, c = 5.498 Å, as DFT relaxed it. It started from the Crystallography Open Database's entry 9015404, which PET-MAD relaxed first."], "structure_relaxed_by_PET_MAD": {"cell_angstrom": [[5.498, 0.0, 0.0], [0.0, 17.011, 0.0], [0.0, 0.0, 34.144]], "elements": ["Ca", "Ca", "Ca", "Ca", "Ca", "Ca", "O", "O", "O", "O", "O", "O", "O", "O", "O", "O", "O", "O", "Sn", "Sn", "Sn", "Sn", "Sn", "Sn", "O", "O", "O", "O", "O", "O", "Ca", "Ca", "Ca", "Ca", "Ca", "Ca", "O", "O", "O", "O", "O", "O", "O", "O", "O", "O", "O", "O", "Sn", "Sn", "Sn", "Sn", "Sn", "Sn", "O", "O", "O", "O", "O", "O", "Ca", "Ca", "Ca", "Ca", "Ca", "Ca", "O", "O", "O", "O", "O", "O", "O", "O", "O", "O", "O", "O", "Sn", "Sn", "Sn", "Sn", "Sn", "Sn", "O", "O", "O", "O", "O", "O", "Ca", "Ca", "Ca", "Ca", "Ca", "Ca", "O", "O", "O", "O", "O", "O", "O", "O", "O", "O", "O", "O", "Sn", "Sn", "Sn", "Sn", "Sn", "Sn", "O", "O", "O", "O", "O", "O", "Pt", "Pt", "Pt", "Pt", "Pt", "Pt", "Pt", "Pt", "Pt", "Pt", "Pt", "Pt", "Pt", "Pt", "Pt", "Pt", "Pt", "Pt", "Pt", "Pt", "Pt", "Pt", "Pt", "Pt", "Pt", "Pt", "Pt", "Pt", "Pt", "Pt", "Pt", "Pt", "Pt", "Pt", "Pt", "Pt", "Pt", "Pt", "Pt", "Pt", "Pt", "Pt", "Pt", "Pt", "Pt", "Pt", "Pt", "Pt", "Pt", "Pt", "Pt", "Pt", "Pt", "Pt", "Pt", "Pt"], "positions_angstrom": [[2.871, 0.36, 5.681], [2.871, 6.03, 5.681], [2.871, 11.7, 5.681], [5.37, 3.195, 5.681], [5.37, 8.865, 5.681], [5.37, 14.535, 5.681], [3.223, 2.606, 5.5], [3.223, 8.276, 5.5], [3.223, 13.946, 5.5], [5.018, 5.441, 5.5], [5.018, 11.111, 5.5], [5.018, 16.782, 5.5], [1.713, 4.588, 7.066], [1.713, 10.258, 7.066], [1.713, 15.929, 7.066], [1.03, 1.754, 7.066], [1.03, 7.424, 7.066], [1.03, 13.094, 7.066], [2.73, 2.85, 7.451], [2.73, 8.521, 7.451], [2.73, 14.191, 7.451], [0.014, 0.015, 7.451], [0.014, 5.686, 7.451], [0.014, 11.356, 7.451], [3.796, 1.109, 7.883], [3.796, 6.779, 7.883], [3.796, 12.45, 7.883], [4.446, 3.944, 7.883], [4.446, 9.614, 7.883], [4.446, 15.285, 7.883], [2.822, 5.36, 9.44], [2.822, 11.03, 9.44], [2.822, 16.701, 9.44], [5.422, 2.525, 9.439], [5.422, 8.195, 9.439], [5.422, 13.866, 9.439], [2.181, 3.057, 9.436], [2.181, 8.728, 9.436], [2.181, 14.398, 9.436], [0.565, 0.222, 9.436], [0.565, 5.892, 9.436], [0.565, 11.563, 9.436], [4.416, 3.97, 10.986], [4.416, 9.64, 10.986], [4.416, 15.31, 10.986], [3.829, 1.135, 10.986], [3.829, 6.805, 10.986], [3.829, 12.475, 10.986], [0.001, 17.01, 11.4], [0.001, 5.67, 11.4], [0.001, 11.34, 11.4], [2.747, 2.834, 11.4], [2.747, 8.505, 11.4], [2.747, 14.175, 11.4], [1.084, 1.697, 11.836], [1.084, 7.367, 11.836], [1.084, 13.038, 11.836], [1.665, 4.532, 11.836], [1.665, 10.203, 11.836], [1.665, 15.873, 11.836], [2.684, 0.316, 13.372], [2.683, 5.964, 13.383], [2.675, 11.63, 13.398], [0.075, 3.148, 13.384], [0.066, 8.787, 13.4], [0.059, 14.482, 13.368], [3.31, 2.651, 13.375], [3.291, 8.287, 13.404], [3.306, 13.95, 13.366], [4.953, 5.489, 13.399], [4.942, 11.1, 13.384], [4.936, 16.81, 13.364], [1.676, 4.546, 14.95], [1.669, 10.199, 15.002], [1.666, 15.879, 14.905], [1.088, 1.714, 14.937], [1.074, 7.384, 15.013], [1.059, 13.04, 14.924], [2.756, 2.848, 15.358], [2.751, 8.495, 15.404], [2.729, 14.172, 15.333], [5.508, 0.003, 15.332], [5.512, 5.664, 15.399], [5.482, 11.339, 15.365], [3.84, 1.138, 15.711], [3.844, 6.808, 15.841], [3.794, 12.458, 15.719], [4.432, 3.968, 15.761], [4.416, 9.626, 15.792], [4.408, 15.312, 15.698], [2.861, 5.381, 17.422], [2.78, 11.045, 17.306], [2.839, 16.711, 17.239], [5.455, 2.523, 17.28], [5.428, 8.186, 17.352], [5.401, 13.901, 17.245], [2.195, 3.03, 17.353], [2.172, 8.708, 17.466], [2.133, 14.425, 17.312], [0.609, 0.202, 17.316], [0.601, 5.842, 17.412], [0.556, 11.606, 17.347], [4.38, 3.995, 18.739], [4.384, 9.75, 18.754], [4.332, 15.393, 18.625], [3.954, 1.175, 18.634], [4.011, 6.904, 18.884], [3.829, 12.596, 18.632], [-0.032, 16.937, 19.245], [0.01, 5.547, 19.374], [-0.113, 11.443, 19.284], [2.841, 2.704, 19.278], [2.862, 8.534, 19.387], [2.767, 14.199, 19.246], [0.989, 1.77, 19.682], [1.222, 7.237, 19.825], [0.838, 13.409, 19.649], [1.87, 4.513, 19.714], [1.727, 10.616, 19.737], [1.858, 16.102, 19.66], [5.146, 4.208, 21.795], [7.894, 4.352, 21.753], [6.873, 6.804, 21.862], [5.686, 9.141, 21.964], [9.63, 6.662, 21.878], [8.494, 9.056, 21.93], [7.365, 11.42, 21.718], [6.008, 13.874, 21.671], [10.061, 11.537, 21.791], [8.778, 13.944, 21.788], [7.619, 16.387, 21.712], [6.316, 1.801, 21.755], [10.353, 16.404, 21.75], [9.071, 1.851, 21.738], [5.046, 2.546, 24.086], [7.781, 2.576, 24.087], [6.589, 5.013, 24.099], [5.464, 7.449, 24.172], [9.325, 4.952, 24.085], [8.216, 7.419, 24.172], [7.097, 9.912, 24.181], [5.911, 12.338, 24.1], [9.834, 9.924, 24.179], [8.624, 12.328, 24.071], [7.446, 14.749, 24.096], [6.244, 17.163, 24.089], [10.223, 14.734, 24.043], [8.966, 17.14, 24.055], [4.915, 0.967, 26.378], [7.664, 0.967, 26.378], [6.486, 3.398, 26.378], [5.308, 5.828, 26.378], [9.235, 3.398, 26.378], [8.057, 5.828, 26.378], [6.879, 8.258, 26.378], [5.701, 10.688, 26.378], [9.627, 8.258, 26.378], [8.449, 10.688, 26.378], [7.271, 13.118, 26.378], [6.093, 15.548, 26.378], [10.02, 13.118, 26.378], [8.842, 15.548, 26.378], [5.177, 4.208, 28.644], [7.926, 4.208, 28.644], [6.748, 6.638, 28.644], [5.57, 9.068, 28.644], [9.496, 6.638, 28.644], [8.318, 9.068, 28.644], [7.14, 11.498, 28.644], [5.962, 13.928, 28.644], [9.889, 11.498, 28.644], [8.711, 13.928, 28.644], [7.533, 16.358, 28.644], [6.355, 1.778, 28.644], [10.282, 16.358, 28.644], [9.104, 1.778, 28.644]]}, "structure_relaxed_by_DFT": {"cell_angstrom": [[5.498, 0.0, 0.0], [0.0, 17.011, 0.0], [0.0, 0.0, 34.144]], "elements": ["Ca", "Ca", "Ca", "Ca", "Ca", "Ca", "O", "O", "O", "O", "O", "O", "O", "O", "O", "O", "O", "O", "Sn", "Sn", "Sn", "Sn", "Sn", "Sn", "O", "O", "O", "O", "O", "O", "Ca", "Ca", "Ca", "Ca", "Ca", "Ca", "O", "O", "O", "O", "O", "O", "O", "O", "O", "O", "O", "O", "Sn", "Sn", "Sn", "Sn", "Sn", "Sn", "O", "O", "O", "O", "O", "O", "Ca", "Ca", "Ca", "Ca", "Ca", "Ca", "O", "O", "O", "O", "O", "O", "O", "O", "O", "O", "O", "O", "Sn", "Sn", "Sn", "Sn", "Sn", "Sn", "O", "O", "O", "O", "O", "O", "Ca", "Ca", "Ca", "Ca", "Ca", "Ca", "O", "O", "O", "O", "O", "O", "O", "O", "O", "O", "O", "O", "Sn", "Sn", "Sn", "Sn", "Sn", "Sn", "O", "O", "O", "O", "O", "O", "Pt", "Pt", "Pt", "Pt", "Pt", "Pt", "Pt", "Pt", "Pt", "Pt", "Pt", "Pt", "Pt", "Pt", "Pt", "Pt", "Pt", "Pt", "Pt", "Pt", "Pt", "Pt", "Pt", "Pt", "Pt", "Pt", "Pt", "Pt", "Pt", "Pt", "Pt", "Pt", "Pt", "Pt", "Pt", "Pt", "Pt", "Pt", "Pt", "Pt", "Pt", "Pt", "Pt", "Pt", "Pt", "Pt", "Pt", "Pt", "Pt", "Pt", "Pt", "Pt", "Pt", "Pt", "Pt", "Pt"], "positions_angstrom": [[2.871, 0.36, 5.681], [2.871, 6.03, 5.681], [2.871, 11.7, 5.681], [5.37, 3.195, 5.681], [5.37, 8.865, 5.681], [5.37, 14.535, 5.681], [3.223, 2.606, 5.5], [3.223, 8.276, 5.5], [3.223, 13.946, 5.5], [5.018, 5.441, 5.5], [5.018, 11.111, 5.5], [5.018, 16.782, 5.5], [1.713, 4.588, 7.066], [1.713, 10.258, 7.066], [1.713, 15.929, 7.066], [1.03, 1.754, 7.066], [1.03, 7.424, 7.066], [1.03, 13.094, 7.066], [2.73, 2.85, 7.451], [2.73, 8.521, 7.451], [2.73, 14.191, 7.451], [0.014, 0.015, 7.451], [0.014, 5.686, 7.451], [0.014, 11.356, 7.451], [3.796, 1.109, 7.883], [3.796, 6.779, 7.883], [3.796, 12.45, 7.883], [4.446, 3.944, 7.883], [4.446, 9.614, 7.883], [4.446, 15.285, 7.883], [2.822, 5.36, 9.44], [2.822, 11.03, 9.44], [2.822, 16.701, 9.44], [5.422, 2.525, 9.439], [5.422, 8.195, 9.439], [5.422, 13.866, 9.439], [2.181, 3.057, 9.436], [2.181, 8.728, 9.436], [2.181, 14.398, 9.436], [0.565, 0.222, 9.436], [0.565, 5.892, 9.436], [0.565, 11.563, 9.436], [4.416, 3.97, 10.986], [4.416, 9.64, 10.986], [4.416, 15.31, 10.986], [3.829, 1.135, 10.986], [3.829, 6.805, 10.986], [3.829, 12.475, 10.986], [0.001, 17.01, 11.4], [0.001, 5.67, 11.4], [0.001, 11.34, 11.4], [2.747, 2.834, 11.4], [2.747, 8.505, 11.4], [2.747, 14.175, 11.4], [1.084, 1.697, 11.836], [1.084, 7.367, 11.836], [1.084, 13.038, 11.836], [1.665, 4.532, 11.836], [1.665, 10.203, 11.836], [1.665, 15.873, 11.836], [2.685, 0.321, 13.356], [2.683, 5.966, 13.368], [2.679, 11.636, 13.376], [0.079, 3.152, 13.368], [0.073, 8.792, 13.383], [0.066, 14.488, 13.354], [3.316, 2.646, 13.374], [3.3, 8.279, 13.4], [3.314, 13.946, 13.362], [4.951, 5.482, 13.398], [4.941, 11.096, 13.38], [4.935, 16.807, 13.362], [1.679, 4.548, 14.942], [1.68, 10.202, 14.98], [1.676, 15.884, 14.896], [1.09, 1.719, 14.928], [1.077, 7.386, 15.002], [1.067, 13.044, 14.912], [2.76, 2.85, 15.347], [2.759, 8.497, 15.386], [2.74, 14.175, 15.317], [5.513, 0.007, 15.319], [5.513, 5.666, 15.386], [5.494, 11.338, 15.347], [3.85, 1.148, 15.713], [3.852, 6.814, 15.84], [3.813, 12.467, 15.715], [4.424, 3.979, 15.772], [4.418, 9.634, 15.788], [4.413, 15.318, 15.692], [2.864, 5.376, 17.405], [2.807, 11.044, 17.279], [2.848, 16.707, 17.22], [5.454, 2.524, 17.27], [5.435, 8.182, 17.33], [5.416, 13.892, 17.217], [2.197, 3.032, 17.337], [2.18, 8.715, 17.426], [2.146, 14.422, 17.288], [0.617, 0.207, 17.293], [0.602, 5.84, 17.395], [0.58, 11.605, 17.322], [4.384, 3.993, 18.752], [4.406, 9.746, 18.739], [4.351, 15.383, 18.601], [3.957, 1.171, 18.628], [3.999, 6.906, 18.863], [3.856, 12.586, 18.622], [-0.02, 16.928, 19.227], [0.008, 5.562, 19.364], [-0.076, 11.434, 19.267], [2.836, 2.699, 19.266], [2.852, 8.557, 19.358], [2.789, 14.189, 19.227], [0.997, 1.748, 19.654], [1.22, 7.259, 19.771], [0.878, 13.378, 19.629], [1.844, 4.503, 19.691], [1.758, 10.56, 19.68], [1.866, 16.081, 19.624], [5.08, 4.097, 21.803], [7.81, 4.231, 21.74], [6.885, 6.747, 21.808], [5.74, 9.114, 21.946], [9.648, 6.574, 21.842], [8.543, 8.98, 21.925], [7.439, 11.369, 21.685], [6.082, 13.841, 21.665], [10.122, 11.512, 21.797], [8.855, 13.912, 21.782], [7.581, 16.289, 21.695], [6.303, 1.707, 21.729], [10.322, 16.343, 21.739], [9.056, 1.764, 21.734], [5.029, 2.548, 24.057], [7.769, 2.599, 24.027], [6.572, 5.027, 24.035], [5.45, 7.454, 24.113], [9.322, 4.964, 24.063], [8.208, 7.406, 24.117], [7.109, 9.911, 24.117], [5.93, 12.344, 24.057], [9.844, 9.926, 24.121], [8.634, 12.317, 24.022], [7.458, 14.762, 24.037], [6.244, 17.178, 24.034], [10.234, 14.744, 24.028], [8.967, 17.155, 24.032], [4.888, 0.988, 26.308], [7.637, 0.988, 26.308], [6.459, 3.418, 26.308], [5.281, 5.849, 26.308], [9.208, 3.418, 26.308], [8.03, 5.849, 26.308], [6.852, 8.279, 26.308], [5.674, 10.709, 26.308], [9.601, 8.279, 26.308], [8.423, 10.709, 26.308], [7.244, 13.139, 26.308], [6.066, 15.569, 26.308], [9.993, 13.139, 26.308], [8.815, 15.569, 26.308], [5.15, 4.228, 28.575], [7.899, 4.228, 28.575], [6.721, 6.659, 28.575], [5.543, 9.089, 28.575], [9.47, 6.659, 28.575], [8.292, 9.089, 28.575], [7.114, 11.519, 28.575], [5.936, 13.949, 28.575], [9.862, 11.519, 28.575], [8.684, 13.949, 28.575], [7.506, 16.379, 28.575], [6.328, 1.798, 28.575], [10.255, 16.379, 28.575], [9.077, 1.798, 28.575]]}, "run_times": ["search of a film's placings with PET-MAD (176 atoms): 143 s on 16 vCPUs (AMD EPYC).", "r²SCAN+rVV10 relaxation of a slab, 5 runs (56 to 176 atoms): 119 to 819 s each on 16 vCPUs (AMD EPYC).", "r²SCAN+rVV10 levels of a slab (176 atoms): 288 s on 16 vCPUs (AMD EPYC)."]}